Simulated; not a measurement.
{"formula": "Na2RuO3", "space_group": "C2/m", "property": "effective masses", "method": {"name": "r²SCAN without spin–orbit coupling or phonons, as the bare bands' conductivity masses, averaged over each edge's carriers at 300 K", "program": "The DFT code and BoltzTraP2 26.3.1"}, "notes": ["A carrier's mass is the harmonic mean over directions.", "The distance to the next band is the least at one k-point, among the states within 0.1 eV of the edge.", "The moments are held in their order, which a real crystal may have lost at 300 K. Another order, even of nearly the same energy, can halve or double a heavy mass.", "Values are capped at 50 mₑ. A heavier mass is only rough, and the interpolation's noise can make it far too light.", "The remaining notes are on the crystal's structure and ground state.", "r²SCAN can choose the wrong magnetic order, or give one to a crystal that really has none."], "caution": "Some of these results are doubtful; see the notes after them.", "values": {"electron_mass_mₑ": 18, "electron_masses_by_direction_mₑ": {"at 2° from a": 9.7, "along b": 30, "at 2° from the normal to the ab plane": 31}, "electron_density_of_states_mass_mₑ": 20, "effective_density_of_conduction_states_at_300_K_per_cm3": 2.2e+21, "distance_to_the_next_conduction_band_of_its_spin_eV": 0.0, "hole_mass_mₑ": 8.8, "hole_masses_by_direction_mₑ": {"along a": 3.2, "along b": 35, "normal to the ab plane": "over 50"}, "hole_density_of_states_mass_mₑ": 12, "effective_density_of_valence_states_at_300_K_per_cm3": 9.8e+20, "distance_to_the_next_valence_band_of_its_spin_eV": 0.12}, "structure": {"cell": {"a": 5.353, "b": 9.43, "c": 5.582, "beta": 108.99}, "sites": [["Na", "2a", 0, 0, 0], ["Na", "2d", 0, 0.5, 0.5], ["Na", "4g", 0, 0.3411, 0], ["Ru", "4h", 0, 0.1649, 0.5], ["O", "4i", 0.2047, 0, 0.7092], ["O", "8j", 0.2377, 0.1811, 0.2945]], "relaxed_in": "r²SCAN", "starting_structure": "a calculated one from the Materials Project"}, "ground_state": {"method": "r²SCAN", "program": "dft", "energy_above_hull_meV_per_atom": 0, "magnetic_order": "antiferromagnetic"}, "notes_on_the_results": {"notes": ["Holes: 3.24 mₑ along a, 34.7 along b and 250 normal to the ab plane, with a harmonic mean of 8.79. Their density-of-states mass, with all bands and valleys, is 11.5 mₑ. At the edge's own wavevector, the next band of its spin lies 0.33 eV lower. Among the states within 0.1 eV of the edge, that vertical distance falls to about 0.12 eV.", "The gap of these bands, 0.69 eV, is well under HSE06's, 2.14, so their edges may be other states than the real ones, or have other shapes.", "The magnetic cell is twice as large as the crystal's primitive cell. That folds the bands, so the next band can be the same one, brought from another wavevector.", "The remaining notes are on the crystal's structure and ground state.", "Without a U, the gap in r²SCAN of a compound with moments on an open d shell can be several times too narrow.", "The ground state leaves out spin–orbit coupling, which is strong on Ru, and can change or remove the moments, and with them the order and any gap."], "on_the_method": {"known_error": "We have no test on magnets or on bands as narrow as its electrons' and holes', whose masses depend strongly on the functional, and whose real carriers often hop as small polarons."}}, "run_times": {"this_property": ["r²SCAN single point with band energies, 5 runs (24 atoms, 144 k-points, spin-polarised): from 13 s (bands at 66 k-points) to 2.3 min (bands at 301 k-points) on 16 vCPUs, summing to 5.9 min.", "BoltzTraP2, band interpolation and Boltzmann transport (24 atoms, 12 bands, 327 irreducible k-points): 6 s on 4 vCPUs (AMD EPYC).", "Together these used 95 vCPU-minutes."]}}